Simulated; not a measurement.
{"formula": "Sc2PtGa3", "space_group": "Pmm2", "property": "Bader charges", "method": {"name": "r²SCAN, with Bader's analysis of the density", "program": "our DFT code", "known_error": "In our tests on over 100 crystals, our DFT code's and VASP's mean charges of an element differed by 0.01 e in the median, and by about 0.3 e at most, in perchlorates, where our DFT code's match a calculation with all the electrons."}, "notes": ["Sites are numbered by element in the order of the structure's list, and are given only where an element's atoms differ by 0.05 e or more.", "A Bader charge is not an oxidation state: in a salt it's usually smaller, and in an alloy it also counts how the atoms share the space.", "Our own script averages the atoms' charges, and gives any maximum of the density on a bond between two like atoms of a non-metal or metalloid to those atoms.", "Electrons between the atoms, as in an electride, count as an atom's unless the density has a maximum there.", "The values leave out spin–orbit coupling."], "values": {"mean_charges_e": {"Sc": 1.57, "Pt": -1.64, "Ga": -0.5}, "charges_of_unlike_sites_e": {"Sc1": 1.53, "Sc2": 1.61, "Ga1": -0.43, "Ga2": -0.34, "Ga3": -0.73}, "mean_basin_volumes_Å3": {"Sc": 11.3, "Pt": 24.7, "Ga": 19.4}}, "structure": {"cell": {"a": 3.286, "b": 4.314, "c": 7.455}, "sites": [["Sc", "1a", 0, 0, 0], ["Sc", "1b", 0, 0.5, 0.4722], ["Pt", "1c", 0.5, 0, 0.3211], ["Ga", "1c", 0.5, 0, 0.6544], ["Ga", "1d", 0.5, 0.5, 0.151], ["Ga", "1d", 0.5, 0.5, 0.8197]], "relaxed_in": "r²SCAN", "starting_structure": "a calculated one from the Alexandria database"}, "ground_state": {"method": "r²SCAN", "program": "our DFT code", "energy_above_hull_meV_per_atom": 81, "magnetic_order": "none"}, "notes_on_the_results": {"notes": ["The remaining notes are on the crystal's structure and ground state.", "Another structure of this formula, one from Alexandria in space group Fmmm, lies 20 meV per atom below the crystal."]}, "run_times": {"this_property": ["Our DFT code, r²SCAN single point with Bader charges (6 atoms, 880 k-points): 50 s on 4 vCPUs (Intel Xeon)."]}}